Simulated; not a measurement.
{"formula": "Ag3FePd3O8", "space_group": "C2/m", "property": "altermagnetism and spin splitting", "method": {"name": "r²SCAN+U (U = 2.5 eV on Fe)", "program": "dft", "known_error": "Its classing of a given order agreed with a second analysis for all 137 antiferromagnets in our tests, so it is as sure as the calculated order and structure."}, "notes": ["These values belong to the calculated collinear order, which may well not be the real one, and another order would have others.", "The remaining notes are on the crystal's structure and ground state.", "r²SCAN+U can choose the wrong magnetic order, or give one to a crystal that really has none."], "caution": "The crystal's structure or ground state is in some doubt; see the notes after the results.", "structure": {"cell": {"a": 10.705, "b": 6.158, "c": 7.156, "beta": 118.77}, "sites": [["Ag", "2a", 0, 0, 0], ["Ag", "4e", 0.25, 0.25, 0], ["Fe", "2d", 0, 0.5, 0.5], ["Pd", "2c", 0, 0, 0.5], ["Pd", "4f", 0.25, 0.25, 0.5], ["O", "4i", 0.1202, 0, 0.3227], ["O", "4i", 0.3828, 0, 0.653], ["O", "8j", 0.1366, 0.2487, 0.6636]], "relaxed_in": "r²SCAN+U (U = 2.5 eV on Fe)", "starting_structure": "a calculated one from the Alexandria database"}, "values": {"is_altermagnet": false, "largest_spin_moment_within_a_sphere_μB": 3.96}, "ground_state": {"method": "r²SCAN+U", "program": "dft", "energy_above_hull_meV_per_atom": 90, "magnetic_order": "antiferromagnetic", "kind_of_order_is_decided_in_this_method": false}, "notes_on_the_results": {"notes": ["In the calculated order, spins are opposed in all of the Fe–Pd1 pairs at 3.08 Å. An element's sites are numbered as they come in the structure. The real crystal's pattern can be another.", "It isn't an altermagnet, since a translation takes one spin's atoms to the other's, which makes the two spins' bands the same at every k-point. None of the orders that were searched is one.", "The remaining notes are on the crystal's structure and ground state.", "Started from a learned potential's guess instead, DFT relaxes the crystal into another form, with space group C2/m and 13.91 Å³ per atom, which is 3 meV per atom lower.", "The crystal comes out as a metal with its U, which suits insulators: a U favours moments, and an order of charges or orbitals that would open a gap can be missed."]}}